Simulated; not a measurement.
{"formula": "YRh4Sn6", "space_group": "I-42m", "property": "relaxed structure and formation energy", "method": {"name": "r²SCAN", "program": "dft", "known_error": "On alloys and other crystals with few anions or none in our tests, it missed measured formation enthalpies by 0.05 eV per atom and volumes by 1.5% on average. Its competing phases and elements may have used any of our builds. Put on one zero, their energies agreed within 0.13 meV per atom in nine of ten, but about one magnetic run in fifty ended in another state."}, "notes": ["A learned potential took the relaxation's first steps, and DFT finished it. No distortion of lower symmetry was looked for, except any that an order of spins or orbitals brings, so the crystal may be unstable against one.", "The values with spin–orbit coupling rest on a further run, with no atom moved. All the others leave it out.", "The hull is built from a list of measured and predicted phases of these elements, in the same method. Most of those were relaxed by a learned potential and then loosely by DFT, which in a few left the potential's cell as it was.", "In our tests the cohesive energies of 22 transition metals missed by 0.4 eV per atom on average, and a compound carries its elements' errors in proportion.", "The states at the Fermi level are averaged over about 0.1 eV.", "A label such as Sn1 counts that element's sites, in the structure's order.", "The formation energy is relative to hcp Y (ferromagnetic in r²SCAN, unlike the real metal; the moments lower that metal by about 40 meV per Y atom), fcc Rh and grey Sn.", "Our list of phases has no other structure of this formula, so none was compared.", "r²SCAN puts grey tin, the reference for Sn, about 0.1 eV per atom too far below white tin, the metal (against the real difference in Mehl et al., arXiv:2010.07168). So a metal's formation energy can be about 0.1 eV too high for each Sn atom, as our fit to measured intermetallics also finds, with a wide scatter. That changes its energy above the hull only where elemental Sn is a competing phase."], "structure": {"cell": {"a": 6.937, "c": 9.663}, "sites": [["Y", "2a", 0, 0, 0], ["Rh", "8i", 0.1861, 0.1861, 0.4228], ["Sn", "4c", 0, 0.5, 0], ["Sn", "8i", 0.1645, 0.1645, 0.7028]], "relaxed_in": "r²SCAN", "before_relaxation": {"source": "a calculated one from the Open Quantum Materials Database", "space_group": "I-42m", "cell": {"a": 6.981, "c": 9.762}, "sites": [["Y", "2a", 0, 0, 0], ["Rh", "8i", 0.1851, 0.1851, 0.4232], ["Sn", "4c", 0, 0.5, 0], ["Sn", "8i", 0.1657, 0.1657, 0.7037]]}}, "values": {"formation_energy_eV_per_atom": -0.599, "energy_above_hull_meV_per_atom": 0, "cohesive_energy_eV_per_atom": 4.73, "band_gap_eV": 0.0, "states_at_fermi_level_per_eV_per_atom": 0.45, "unenhanced_sommerfeld_coefficient_mJ_per_K2_per_mol_of_atoms": 1.06, "density_g_per_cm3": 8.66, "volume_Å3_per_atom": 21.14, "magnetic_order": "none", "formation_energy_with_spin_orbit_eV_per_atom": -0.596, "band_gap_with_spin_orbit_eV": 0.0, "states_at_fermi_level_with_spin_orbit_per_eV_per_atom": 0.44, "dimensions_of_bonding": 3, "is_polar": false, "nearest_neighbours_Å": {"Rh–Sn": 2.58, "Y–Rh": 3.17}, "neighbours": {"Y": "4 Rh at 3.17 Å and 12 Sn (4 at 3.29, 4 at 3.47 and 4 at 3.83 Å)", "Rh": "6 Sn at 2.58 to 2.72 Å, 2 Rh at 2.98 Å and 1 Y at 3.17 Å", "Sn1": "4 Rh at 2.64 Å, 4 Sn at 3.25 Å and 2 Y at 3.47 Å", "Sn2": "4 Rh (1 at 2.58, 1 at 2.71 and 2 at 2.72 Å), 3 Sn (1 at 3.23 and 2 at 3.25 Å) and 2 Y at 3.29 and 3.83 Å [6 more Sn at 3.78 to 3.87 Å]"}, "lowest_mixture_of_other_formulas": [{"formula": "Rh5Sn7", "space_group": "I4mm", "share_of_atoms": 0.545, "formation_energy_eV_per_atom": -0.453, "structure_is_by_analogy": true}, {"formula": "Y2Rh3Sn5", "space_group": "Cmc2_1", "share_of_atoms": 0.455, "formation_energy_eV_per_atom": -0.755, "structure_is_from": "the Materials Project"}], "energy_above_that_mixture_meV_per_atom": -9}, "notes_on_the_results": {"notes": ["The relaxed crystal is itself among the listed phases, one from OQMD.", "No lower state came from starting with parallel or opposed spins."]}, "run_times": {"relaxation_and_ground_state": ["The learned potential PET-MAD, first guess at the structure, which DFT may not use (11 atoms): 12 s on 4 vCPUs (AMD EPYC).", "r²SCAN single point, 8 runs (11 atoms): from 9 s (5×5×5 k-mesh, light settings) to 33 s (75 k-points, spin-polarised) on 4 vCPUs (AMD EPYC), summing to 2.5 min.", "r²SCAN single point, 4 runs (spin-polarised, light settings): from 9 s (11 atoms, 5×5×5 k-mesh) to 19 s (22 atoms, 72 k-points) on 16 vCPUs (AMD EPYC), summing to 62 s.", "r²SCAN relaxation (11 atoms, 192 k-points, 6 steps): 15 s on 16 vCPUs (AMD EPYC).", "r²SCAN single point with band energies (11 atoms, 192 k-points, bands at 106 k-points): 17 s on 16 vCPUs (AMD EPYC).", "r²SCAN single point with density of states (11 atoms, 75 k-points, 600-point k-mesh for the density of states): 19 s on 4 vCPUs (AMD EPYC).", "r²SCAN+SOC single point with density of states (11 atoms, 75 k-points, 600-point k-mesh for the density of states): 27 s on 16 vCPUs (AMD EPYC).", "Together these used 44 vCPU-minutes."]}}